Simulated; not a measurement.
{"formula": "Nb4GeC2P", "space_group": "P-6m2", "property": "plasma frequency and Fermi velocity", "method": {"name": "r²SCAN", "program": "The DFT code and BoltzTraP2 26.3.1", "known_error": "In our tests on 28 metals, its plasma frequencies missed the measured ones by 13% in the median and were mostly too high, most of all in the magnets Fe and FeSn, at 1.7 and 2.6 times the measured."}, "notes": ["BoltzTraP2 interpolated the bands from 176 irreducible k-points. The sums over the Fermi surface are at 300 K, without spin–orbit coupling. The plasma frequency is Drude's, unscreened. All electrons are taken to have one mean free path λ, which isn't calculated. Correlations that make electrons heavier are left out."], "structure": {"cell": {"a": 3.292, "c": 11.939}, "sites": [["Nb", "2g", 0, 0, 0.3553], ["Nb", "2h", "1/3", "2/3", 0.1619], ["Ge", "1a", 0, 0, 0], ["C", "2i", "2/3", "1/3", 0.2558], ["P", "1d", "1/3", "2/3", 0.5]], "relaxed_in": "r²SCAN", "starting_structure": "a calculated one from the Open Quantum Materials Database"}, "values": {"plasma_frequency_eV": 4.35, "rms_fermi_velocity_1e5_m_per_s": 5.38, "resistivity_times_mean_free_path_1e-16_ohm_m2": 14.9, "lowest_plasma_frequency_eV": 4.19, "highest_plasma_frequency_eV": 4.64, "resistivity_times_mean_free_path_along_best_axis_1e-16_ohm_m2": 12.6, "resistivity_times_mean_free_path_along_worst_axis_1e-16_ohm_m2": 16.3}, "ground_state": {"method": "r²SCAN", "program": "dft", "energy_above_hull_meV_per_atom": 6, "magnetic_order": "none"}, "notes_on_the_results": {"notes": ["The plasma frequency is 4.19 eV in the ab plane and 4.64 along c, with a root mean square of 4.35. On their own k-mesh, these sums have 0.35 states per eV and atom at the Fermi level.", "The resistivity times λ is 16.3 × 10⁻¹⁶ Ω m² in the ab plane and 12.6 along c, with a harmonic mean of 14.9."]}, "run_times": {"this_property": ["r²SCAN single point with band energies, 2 runs (8 atoms, 576 k-points): 18 s (bands at 72 k-points) and 20 s (bands at 176 k-points) on 4 vCPUs (AMD EPYC).", "r²SCAN single point with band energies (8 atoms, 576 k-points, bands at 320 k-points): 15 s on 16 vCPUs (AMD EPYC).", "BoltzTraP2, band interpolation and Boltzmann transport, 2 runs (8 atoms, 5 bands): 5 s (176 irreducible k-points) and 6 s (72 irreducible k-points) on 4 vCPUs (AMD EPYC).", "Together these used 7.3 vCPU-minutes."]}}